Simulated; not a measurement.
{"formula": "SrMgPt2Ga", "space_group": "I-4m2", "property": "plasma frequency and Fermi velocity", "method": {"name": "r²SCAN", "program": "The DFT code and BoltzTraP2 26.3.1", "known_error": "In our tests on 28 metals, its plasma frequencies missed the measured ones by 13% in the median and were mostly too high, most of all in the magnets Fe and FeSn, at 1.7 and 2.6 times the measured."}, "notes": ["BoltzTraP2 interpolated the bands from 187 irreducible k-points. The sums over the Fermi surface are at 300 K, without spin–orbit coupling. The plasma frequency is Drude's, unscreened. All electrons are taken to have one mean free path λ, which isn't calculated. Correlations that make electrons heavier are left out."], "values": {"plasma_frequency_eV": 5.2, "rms_fermi_velocity_1e5_m_per_s": 7.3, "resistivity_times_mean_free_path_1e-16_ohm_m2": 14.1, "lowest_plasma_frequency_eV": 5.13, "highest_plasma_frequency_eV": 5.34, "resistivity_times_mean_free_path_along_best_axis_1e-16_ohm_m2": 13.6, "resistivity_times_mean_free_path_along_worst_axis_1e-16_ohm_m2": 15.1}, "structure": {"cell": {"a": 4.22, "c": 11.545}, "sites": [["Sr", "2a", 0, 0, 0], ["Mg", "2c", 0, 0.5, 0.25], ["Pt", "4e", 0, 0, 0.3833], ["Ga", "2d", 0, 0.5, 0.75]], "relaxed_in": "r²SCAN", "starting_structure": "a calculated one from the Alexandria database"}, "ground_state": {"method": "r²SCAN", "program": "dft", "energy_above_hull_meV_per_atom": 20, "magnetic_order": "none"}, "notes_on_the_results": {"notes": ["The plasma frequency is 5.13 eV in the ab plane and 5.34 along c, with a root mean square of 5.20. On their own k-mesh, these sums have 0.40 states per eV and atom at the Fermi level.", "The resistivity times λ is 13.6 × 10⁻¹⁶ Ω m² in the ab plane and 15.1 along c, with a harmonic mean of 14.1."]}, "run_times": {"this_property": ["r²SCAN single point with band energies, 3 runs (5 atoms, 512 k-points): from 15 s (bands at 87 k-points) to 32 s (bands at 320 k-points) on 4 vCPUs (AMD EPYC), summing to 67 s.", "BoltzTraP2, band interpolation and Boltzmann transport, 2 runs (5 atoms, 4 bands): 10 s (187 irreducible k-points) and 12 s (87 irreducible k-points) on 4 vCPUs (Intel Xeon).", "Together these used 5.9 vCPU-minutes."]}}